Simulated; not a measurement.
{"title": "A matched pair for the selective deposition of Ru: Ru(EtCp)₂, with Hacac as the inhibitor, on Ru(0001) and on AlN", "precursor": "Ru(EtCp)₂ [bis(ethylcyclopentadienyl)ruthenium]", "inhibitor": "Hacac [acetylacetone (enol)]", "co-reactant": "H₂ [hydrogen]", "series": ["Selective deposition: Ru(EtCp)₂ [bis(ethylcyclopentadienyl)ruthenium], after each inhibitor, on two surfaces. The first is bare Ru(0001), and the second is AlN(0001), with NH₂ on three in four of the top Al atoms and NH₃ on the rest", "Selective deposition: Ru(EtCp)₂ [bis(ethylcyclopentadienyl)ruthenium], after Hacac [acetylacetone (enol)], on two surfaces. The first is bare Ru(0001), and the second is each member in turn"], "method": "Plane-wave PAW DFT, on periodic slabs. Learned potentials quenched any glass and proposed the poses and paths, and r²SCAN+rVV10 refined the lowest, so it gives the structures, bond lengths and charges. The other functionals' energies are single points on those structures, with hybrids only where the slab has a gap. A lower pose or path may exist, and only a few sorts of first reaction were searched. On a layer those were up to three sorts at what is left of the surface, and one attack on the inhibitor.", "known_errors": "Such calculations failed our test of whether they predict a measured selectivity. A kinetic rule, which we fixed beforehand, turned their energies into a call of growth on one surface, on the other, or with no selectivity. It was right for 22 of 50 published cases (44%), where always saying “no selectivity” is right for 25. Of the 25 selective cases it got 6 and had 3 backwards, and it called 9 of the other 25 selective. Where all the functionals agreed it was right for 19 of 38. On 24 further cases it got 11, as does that same guess. This tests the slabs, the energies and that rule together, and says nothing of any one energy's accuracy. The simpler comparisons of rates that are given here weren't tested themselves, and neither they nor the methods' agreement should be read as a forecast of whether or where a film grows. Each surface is one small, ideal patch, which is taken to stay as it is. A rate is that of the most reactive site that was found, however scarce, so a face with few such sites can seem as reactive as one with many. Steps, grain boundaries, dirt, later reactions, the precursor's decomposition in the gas and the growth of nuclei are left out, so a ratio of first steps' rates isn't a film's selectivity. This method's transition states missed our check against measurements: r²SCAN+rVV10 put 18 of 19, mostly of small molecules on silicon and metals, lower against the gas than experiments do, and was off by 0.38 eV on average (76% of their mean size, or 3.7 decades in a rate at 250 °C), and rev-vdW-DF2 by 0.30 eV (59%). A second check judged r²SCAN+rVV10's mean errors by pass marks that we fixed beforehand. Its measurements are mostly of small molecules, and its desorptions mostly of weakly bound ones, near 200 K. The 55 free-energy barriers to desorption from metals were 22% off, mostly too high, which passes, but is no better than guessing one value for all (rev-vdW-DF2 was 30% off, mostly too low, and misses). Without Au and Ag r²SCAN+rVV10's error is 32%, which would miss. The 31 on bare oxides and graphite were 18% off, which passes (rev-vdW-DF2 was 29% off, and misses). The 20 prefactors of desorption were 1.5 decades off, mostly too high, which only just passes, but is no better than guessing one value for all. The 16 free-energy barriers to a first reaction on metals were 26% off, mostly too low, which misses (rev-vdW-DF2 was 26% off, mostly too low, and misses). The 14 free-energy barriers to a layer's decomposition on metals were 51% off, mostly too high, which misses, and is no better than guessing one value for all (rev-vdW-DF2 was 50% off, and misses). The worst was four times too high, in a perfect layer that left its fragments no free site, and 3 more layers gave no value. The 10 chances that a precursor reacts at a collision were 4.2 decades off, too high in 8, which misses, and is no better than guessing one value for all (rev-vdW-DF2 was 4.0 decades off, too high in 8, and misses). About half of those references are our estimates from the dose that saturates a face, whereas the calculation is for its best site. The 12 chances that H₂ or CH₄ reacts at a collision with a metal were 1.6 decades off, too high in 12, which passes (rev-vdW-DF2 was 1.0 decades off, too high in 10, and passes). The 43 full layers' densities were 27% off, which misses. On metals the outcome was right for 42 of 43 molecules that react on heating, and 18 of 27 that leave whole, which misses. Another 5 of its slowest cases hadn't ended. No rate was checked for a precursor of Mo, Ru or Hf, on a native oxide, or for any precursor on a layer.", "definitions": "Energies are electronic ones, in eV, with no zero-point term. A binding energy, a top and a reaction energy count from the surface and the molecule apart, and are negative where they lie lower. A reaction's top is its highest saddle, or what stands in for one, and its products may lie higher still. Its barrier is that top above the whole molecule's bound state, as it's given. No barrier was searched between that state and the gas or a path's start, so the desorption barrier is taken as the binding's size. A reaction's values are those of the site where its path was followed, and its product may lie lower at another. A table of the fastest reaction's rates takes each method's own fastest at each temperature. But on a layer each reaction's way in from the gas was followed too, and gives the top where it's the harder step. A layer's loss counts from the intact layer, with any co-reactant apart. It's that of one of the better-held molecules, so a weaker one may go sooner, and the last ones later. A method that has no value for it is given r²SCAN+rVV10's in the fates. Those and the uptakes are a freshly dosed layer's, before any co-reactant. A star marks what is bound to the surface, and ·H a molecule or ligand that has taken up a hydrogen.", "rates": {"about": "Rates are by transition-state theory, from each named method's energies on r²SCAN+rVV10's structures, with a value for each temperature. The spread is the range of the methods' logarithms. rev-vdW-DF2 and optB88-vdW are close kin, so their agreement shows little. Gases are ideal, with their translation, rigid rotation, symmetry number and spin. Calculated vibrations are r²SCAN+rVV10's harmonic ones, of the whole molecule and of the surface's light atoms that it engages. A small imaginary one counts as real, and any under 50 cm⁻¹ is raised to that. Estimated vibrations come from a rule of ours, which turns a gas's rigid motions into soft vibrations and is fitted to calculated ones, so their prefactors are only typical ones. On 919 calculated states, most of them outside that fit, it misses the free energy's thermal part by 12% on average (about 13-fold in a rate at 280 °C), and by far more with bulky ligands, so it's shifted to match a like calculated state where there is one. For a bulky precursor that is bonded or reacting on an insulator's layer, that shift instead comes from fits of ours to how tightly its structure is held, made on about 4,000 calculated states. With each face left out in turn, they miss those states' thermal part by 5% on average (about threefold in a rate at 250 °C). They're less sure in the most crowded states, and at a top that is no saddle. On a conductor's layer the same fits are used, and are less sure, since they were made on insulators. They're corrected there by half of their mean miss on the clean face, for that precursor or else for others. Every site is taken to cover 0.2 nm², to match the calculated one, to ignore its neighbours and to trap each molecule that strikes it while it's empty. Desorption follows from that by detailed balance. “At once” marks a constant over kT/h, about 10¹³ s⁻¹, where this theory fails and no spread is given. A reaction's rate is how fast an unreacted site is converted for good, if that were its only reaction. A product can fall back until its by-product leaves, or until a further step uses it up, which is assumed to take a second. Only the time that a site spends unreacted is counted, so a rate can exceed that step's. A layer's group that leaves as a molecule counts as lost only once it's in the gas. An H atom that splits off an arriving molecule on a metal is assumed not to return. The rate includes the wait for a molecule, so it can't exceed the collisions, and methods that all reach that limit may still differ on the barrier. Tunnelling, other conformers and a weakly bound molecule's free gliding are left out, so the spread isn't the whole error. These are single steps on an ideal face, and not rates of growth.", "celsius": [150, 250, 350], "pressures_Pa": {"precursor": 10, "inhibitor": 100, "co-reactant": 100}}, "surfaces": {"Ru(0001)": {"is": "bare Ru(0001)", "work_function_eV": {"r²SCAN+rVV10": 5.15}}, "AlN": {"is": "AlN(0001), with NH₂ on three in four of the top Al atoms and NH₃ on the rest", "note": "The slab is undoped, so the field of the crystal's spontaneous polarisation isn't screened by carriers. Its lowest empty level lies at its back, which narrows its gap and can take an adsorbate's electron.", "slab's_band_edges_from_the_vacuum_eV": {"r²SCAN+rVV10": {"highest_filled": -5.23, "lowest_empty": -2.35}, "HSE06-D3(BJ)": {"highest_filled": -5.87, "lowest_empty": -2.41}}}}, "precursor_on_the_clean_surfaces": {"Ru(0001)": {"cell": "1.01 nm², 64 atoms before the gas, 3×3 k-points and 510 eV", "doubts": ["Some of these results are doubtful; see the notes after them."], "whole_molecule": {"held_by": "3 bonds between its Ru and the face's Ru and 5 bonds between its C and the face's Ru", "shortest_distances_Å": {"its Ru to the face's Ru": 2.56, "its C to the face's Ru": 2.14}, "its_most_stretched_bond": "Ru–C, by 114%", "bader_charge_of_the_bound_molecule_e": -0.38, "binding_energy_eV": {"r²SCAN+rVV10": -3.15, "rev-vdW-DF2": -2.7, "optB88-vdW": -2.62, "spread": "0.53 eV (17%)"}, "vibrations": "calculated", "desorption": {"log10_prefactor_per_second_at_250_C": 18.1, "log10_rate_constant_per_second": {"r²SCAN+rVV10": [-20.3, -13.0, -8.0], "rev-vdW-DF2": [-15.0, -8.6, -4.3], "optB88-vdW": [-14.0, -7.9, -3.7], "spread": [6.3, 5.1, 4.3]}}}, "fastest_reaction_by_r²SCAN+rVV10_at_250_C": {"equation": "Ru(EtCp)₂ → C₁₄H₁₇Ru* + H*, by C–H scission", "doubts": ["Its top is the highest structure on the lowest way through all that DFT's search calculated, and may be no true saddle.", "Some of these results are doubtful; see the notes after them."], "sort": "scission of one of its C–H bonds", "lengths_at_its_top_Å": {"C–H, parting": 1.44}, "bader_charge_of_the_gas's_atoms_at_its_end_e": -0.59, "reaction_energy_eV": {"r²SCAN+rVV10": -3.94, "rev-vdW-DF2": -3.44, "optB88-vdW": -3.31, "spread": "0.63 eV (16%)"}, "vibrations": "calculated", "log10_prefactor_per_second_at_250_C": 13.0, "notes_on_the_results": {"doubts": ["An approximate top stands in for its transition state, so its rate is rough.", "On its path the molecule comes near its periodic image, so the values include that contact."]}}, "other_reactions": [{"equation": "Ru(EtCp)₂ → Ru(EtCp)* + EtCp*", "no_result": "DFT followed it, but its top, its product or its rate was unsound, so its values are left out. As calculated it wasn't clearly faster than those that are given, though it might be."}], "notes_on_the_results": {"doubts": ["The bound molecule comes within 2.3 Å of its periodic image, so its energy includes that contact.", "The bound molecule has a bond far longer than in the gas (Ru–C, by 114%), so it's only loosely called whole. Its binding, and the barriers that count from it, are those of a molecule that has already opened or partly come apart."]}}, "AlN": {"cell": "1.00 nm², 144 atoms before the gas, 1×1 k-points and 510 eV", "doubts": ["Some of these results are doubtful; see the notes after them."], "whole_molecule": {"held_by": "no bond or hydrogen bond, going by distances", "shortest_distances_Å": {"its H to the face's N": 2.46}, "bader_charge_of_the_bound_molecule_e": -0.03, "binding_energy_eV": {"r²SCAN+rVV10": -0.82, "rev-vdW-DF2": -0.71, "optB88-vdW": -1.01, "HSE06-D3(BJ)": -0.85, "ωB97M-V": -0.94, "spread": "0.30 eV (37%)"}, "vibrations": "calculated", "desorption": {"log10_prefactor_per_second_at_250_C": 17.3, "log10_rate_constant_per_second": {"r²SCAN+rVV10": [8.9, 10.5, 11.6], "rev-vdW-DF2": [10.1, 11.5, 12.5], "optB88-vdW": [6.6, 8.7, 10.0], "HSE06-D3(BJ)": [8.4, 10.1, 11.3], "ωB97M-V": [7.4, 9.3, 10.6], "spread": [3.5, 2.8, 2.5]}}}, "fastest_reaction_by_r²SCAN+rVV10_at_250_C": {"equation": "N–H* + Ru(EtCp)₂ → N–Ru(EtCp)* + EtCpH", "doubts": ["Some of these results are doubtful; see the notes after them."], "sort": "exchange of its EtCp with the face's N–H", "lengths_at_its_top_Å": {"N–H, parting": 1.48, "H–C, forming": 1.27, "Ru–N, forming": 2.37}, "reaction_energy_with_the_by_product_in_the_gas_eV": {"r²SCAN+rVV10": 1.0, "rev-vdW-DF2": 1.05, "optB88-vdW": 0.81, "HSE06-D3(BJ)": 0.92, "spread": "0.24 eV (24%)"}, "desorption_barrier_of_the_by_product_eV": "The products lie under 0.1 eV higher apart than where the path ended, which may be a strained state.", "vibrations": "calculated", "log10_prefactor_per_second_at_250_C": 12.9, "notes_on_the_results": {"doubts": ["Another proposed path, which might be lower, came to nothing in DFT."]}}, "notes_on_the_results": {"doubts": ["The bound molecule comes within 2.6 Å of its periodic image, so its energy includes that contact."]}}}, "inhibitor_on_the_clean_surfaces": {"Ru(0001)": {"cell": "1.01 nm², 64 atoms before the gas, 3×3 k-points and 540 eV", "whole_molecule": {"held_by": "4 bonds between its C and the face's Ru, 2 bonds between its O and the face's Ru and 1 bond between its H and the face's Ru", "shortest_distances_Å": {"its C to the face's Ru": 2.18, "its O to the face's Ru": 2.11, "its H to the face's Ru": 1.83}, "its_most_stretched_bond": "C–H, by 9%", "bader_charge_of_the_bound_molecule_e": -0.6, "binding_energy_eV": {"r²SCAN+rVV10": -2.17, "rev-vdW-DF2": -1.67, "optB88-vdW": -1.52, "spread": "0.65 eV (30%)"}, "vibrations": "calculated", "desorption": {"log10_prefactor_per_second_at_250_C": 20.0, "log10_rate_constant_per_second": {"r²SCAN+rVV10": [-6.1, -1.1, 2.3], "rev-vdW-DF2": [-0.2, 3.7, 6.3], "optB88-vdW": [1.5, 5.1, 7.5], "spread": [7.6, 6.2, 5.2]}}}, "fastest_reaction_by_r²SCAN+rVV10_at_250_C": {"equation": "Hacac → C₅H₇O₂* + H*, by C–H scission", "doubts": ["Some of these results are doubtful; see the notes after them."], "sort": "scission of one of its C–H bonds", "lengths_at_its_top_Å": {"C–H, parting": 1.39}, "bader_charge_of_the_gas's_atoms_at_its_end_e": -1.01, "reaction_energy_eV": {"r²SCAN+rVV10": -3.0, "rev-vdW-DF2": -2.44, "optB88-vdW": -2.28, "spread": "0.72 eV (24%)"}, "vibrations": "calculated", "notes_on_the_results": {"doubts": ["Its reaction energy is that of a lower form of the product, to which no way was calculated."]}}, "other_reactions": [{"equation": "Hacac → acac* + H*, by O–H scission", "doubts": ["Some of these results are doubtful; see the notes after them."], "r²SCAN+rVV10": {"reaction_energy_eV": -2.68}, "notes_on_the_results": {"doubts": ["Its reaction energy is that of a lower form of the product, to which no way was calculated."]}}]}, "AlN": {"cell": "1.00 nm², 144 atoms before the gas, 1×1 k-points and 540 eV", "whole_molecule": {"held_by": "no bond or hydrogen bond, going by distances", "shortest_distances_Å": {"its H to the face's H": 2.29}, "bader_charge_of_the_bound_molecule_e": -0.01, "binding_energy_eV": {"r²SCAN+rVV10": -0.62, "rev-vdW-DF2": -0.52, "optB88-vdW": -0.71, "HSE06-D3(BJ)": -0.58, "ωB97M-V": -0.68, "spread": "0.19 eV (31%)"}, "vibrations": "calculated", "desorption": {"log10_prefactor_per_second_at_250_C": 16.8, "log10_rate_constant_per_second": {"r²SCAN+rVV10": [10.7, 11.9, 12.6], "rev-vdW-DF2": [11.8, 12.8, "at once"], "optB88-vdW": [9.6, 11.0, 11.9], "HSE06-D3(BJ)": [11.2, 12.3, 13.0], "ωB97M-V": [9.9, 11.3, 12.1], "spread": [2.2, 1.8, null]}}}, "fastest_reaction_by_r²SCAN+rVV10_at_250_C": {"equation": "Hacac → C₅H₇O₂* + H*", "doubts": ["Some of these results are doubtful; see the notes after them."], "sort": "a reaction in which its O–H bond parts", "lengths_at_its_top_Å": {"O–H, parting": 0.98, "H–N, forming": 2.0}, "bader_charge_of_the_gas's_atoms_at_its_end_e": -0.34, "reaction_energy_eV": {"r²SCAN+rVV10": -0.59, "rev-vdW-DF2": -0.48, "optB88-vdW": -0.66, "HSE06-D3(BJ)": -0.57, "ωB97M-V": -0.56, "spread": "0.18 eV (31%)"}, "vibrations": "calculated and estimated", "log10_prefactor_per_second_at_250_C": 12.9, "notes_on_the_results": {"doubts": ["A constrained structure stands in for its transition state, so its rate is rough. By r²SCAN+rVV10 at 250 °C its product mostly falls back, so its rate rests on the assumed further step, and would be higher if that is quicker."]}}, "other_reactions": [{"equation": "NH₂* + Hacac → acac* + NH₃", "doubts": ["Some of these results are doubtful; see the notes after them."], "r²SCAN+rVV10": {"reaction_energy_with_the_by_product_in_the_gas_eV": 0.7}, "notes_on_the_results": {"doubts": ["Its top is a constrained structure, and no saddle."]}}]}}, "inhibitor_layers": {"Ru(0001)": {"form": "a layer of C₅H₇O₂ from Hacac, held by C–Ru and O–Ru bonds (Hacac → C₅H₇O₂* + ½ H₂)", "molecules_in_the_cell": 4, "molecules_per_nm2": 2.5, "height_Å": 4.5, "bonds_to_the_face": {"C–Ru": {"for_each_molecule": 3.0, "mean_Å": 2.25}, "O–Ru": {"for_each_molecule": 1.8, "mean_Å": 2.17}}, "share_of_the_face_hidden_from_above": 0.89, "widest_opening_from_above_Å": 1.5, "widest_opening_with_one_missing_Å": 3.9, "energy_of_adding_the_first_eV": {"r²SCAN+rVV10": -2.35, "rev-vdW-DF2": -1.91, "optB88-vdW": -1.8, "spread": "0.55 eV (23%)"}}, "AlN": {"no_layer": "No layer was built, since by r²SCAN+rVV10 the whole molecule leaves within a second even at 100 °C, and no reaction that was found would leave a lasting product within an hour at 1 kPa and up to 400 °C."}}, "precursor_on_a_full_layer": {"Ru(0001)": {"cell": "1.57 nm², with 156 atoms in the slab and its layer, 2×2 k-points and a cutoff of 540 eV", "not_searched": ["The clean face's reaction Ru(EtCp)₂ → Ru(EtCp)* + EtCp* wasn't searched here."], "whole_molecule": {"held_by": "no bond or hydrogen bond, going by distances", "shortest_distances_Å": {"its H to an inhibitor's O": 2.42}, "height_of_its_Ru_above_the_undisturbed_layer's_highest_heavy_atom_Å": 0.5, "bader_charge_of_the_bound_molecule_e": -0.01, "binding_energy_eV": {"r²SCAN+rVV10": -0.95, "rev-vdW-DF2": -0.85, "optB88-vdW": -1.17, "spread": "0.32 eV (34%)"}, "vibrations": "estimated", "desorption": {"log10_prefactor_per_second_at_250_C": 18.2, "log10_rate_constant_per_second": {"r²SCAN+rVV10": [8.3, 10.2, 11.5], "rev-vdW-DF2": [9.5, 11.2, 12.3], "optB88-vdW": [5.7, 8.1, 9.7], "spread": [3.8, 3.1, 2.6]}}}, "other_reactions": [{"equation": "[C₅H₆O₂]H* + Ru(EtCp)₂ → [C₅H₆O₂]Ru(EtCp)* + EtCpH, where the inhibitor's group is in square brackets", "r²SCAN+rVV10": {"reaction_energy_with_the_by_product_in_the_gas_eV": 2.41}}]}}, "comparison": {"about": "These are calculated steps on ideal slabs, and no forecast of whether or where a film grows, even where the methods agree. A rule that we built on such steps called 22 of 50 published cases of selective deposition rightly (44%), where always saying “no selectivity” gets 25. What follows comes from the same states as the rates above. The precursor's uptake is how often an empty site gains it for at least a second. Where the bound molecule stays that long, every collision is assumed to count, less any that a calculated saddle before that state turns back. Otherwise it's the collisions times the chance of its likeliest reaction that leaves its central atom there. It has a range where a product can fall back or carry that atom off, or where the whole molecule, if it ignored its neighbours, would fill most sites but leaves within a second, as the further step that uses that state up takes a second or no time. Where r²SCAN+rVV10 has a by-product leave within that second, its calculated exit is the further step, and gives no range. By our own criterion the inhibitor stays where a lone molecule takes the layer's form within 100 s at 100 Pa, and then can't return to the gas within a second. A form that loses an H to a metal, or an acidic one to a bare metallic nitride's N or a metal's adsorbed O (whose hop to the metal is assumed), stays instead unless it's over 0.2 eV uphill in free energy, with that H adsorbed or gone as H₂ at 0.1 Pa, and always where we lack the H's energy. The layer is then taken to be complete, unless heat removes one of its molecules, or takes one over the top of a scission on a metal (other than a β hydrogen's), within a second, which may only thin it, and the precursor then has no rate. Nor has it where a form that wouldn't last crosses such a top, or loses one of two fragments other than H, sooner than it returns to the gas. Otherwise, where no form stays the surface is taken to be clean, though a few molecules may still break there, and where only another form does, whose layer wasn't calculated, the precursor has no rate. A layer is full by our own cut-off on what a further molecule gains, and a missing molecule's site is as it was before the inhibitor came. Further bonds, cross-links and reactions of a molecule's leftover ligands are left out, and only a few sorts of loss were searched. A form that has given off a by-product is assumed not to return, though on a hydroxylated oxide it might, by taking a neighbouring OH's proton.", "the_inhibitor's_fate": {"Ru(0001)": {"note": "These leave out its decomposition, which has no calculated rate.", "r²SCAN+rVV10": ["stays unless it decomposes", "stays unless it decomposes", "stays unless it decomposes"], "rev-vdW-DF2": ["stays unless it decomposes", "stays unless it decomposes", "stays but may not fill its layer"], "optB88-vdW": ["stays unless it decomposes", "stays unless it decomposes", "stays but may not fill its layer"]}, "AlN": {"r²SCAN+rVV10": ["reacts too slowly to stay", "reacts too slowly to stay", "reacts too slowly to stay"], "rev-vdW-DF2": ["reacts too slowly to stay", "reacts too slowly to stay", "reacts too slowly to stay"], "optB88-vdW": ["reacts too slowly to stay", "reacts too slowly to stay", "reacts too slowly to stay"], "HSE06-D3(BJ)": ["reacts too slowly to stay", "reacts too slowly to stay", "reacts too slowly to stay"], "ωB97M-V": ["reacts too slowly to stay", "reacts too slowly to stay", "reacts too slowly to stay"]}}, "log10_of_the_precursor's_uptake_on_Ru(0001)_over_that_on_AlN": {"without the inhibitor": {"r²SCAN+rVV10": [36.6, 30.5, 26.3], "rev-vdW-DF2": [37.0, 30.8, 26.5], "optB88-vdW": [32.4, 27.1, 23.4], "spread": [4.6, 3.7, 3.1]}}, "at_250_C": {"the inhibitor": "By r²SCAN+rVV10, on Ru(0001) the inhibitor stays unless it decomposes, and on AlN it reacts too slowly to stay. On Ru(0001) no rate is given for the layer's loss by heat or H₂. The film's own surface is like Ru(0001), so in this model further doses of the inhibitor would fare on the film as they do there.", "without the inhibitor": "By r²SCAN+rVV10, on Ru(0001) the precursor binds by 3.2 eV and stays, and is assumed to be taken up at every collision, which is an upper limit, as any barrier on its way in is left out. On Ru(0001) its bound state already has a bond far longer than in the gas, and so is partly reacted. On AlN the precursor is taken up by reacting (N–H* + Ru(EtCp)₂ → N–Ru(EtCp)* + EtCpH), at under 10^-10 s⁻¹. On AlN that reaction may have an easier way than the one that is given, so the rate may be too low. Its calculated uptake is at least tenfold faster on Ru(0001) by all 3 methods."}}, "run_times": {"about": "Measured hours of all the calculations that this pair draws on, most of which other records share. A card is a GPU.", "programs": ["dft", "dft", "PET-MAD-S 1.6.0", "simple-dftd3 1.7"], "r²SCAN+rVV10": {"core_hours": 1955.04, "card_hours": 0.34}, "rev-vdW-DF2": {"core_hours": 213.38}, "optB88-vdW": {"core_hours": 219.99}, "HSE06-D3(BJ)": {"core_hours": 0.16, "card_hours": 0.07}, "ωB97M-V": {"core_hours": 0.24, "card_hours": 0.07}, "searches, and other runs": {"core_hours": 548.14, "card_hours": 0.24}}}